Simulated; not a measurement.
{"formula": "Ni3RuB2", "space_group": "C2/m", "property": "plasma frequency and Fermi velocity", "method": {"name": "r²SCAN", "program": "The DFT code and BoltzTraP2 26.3.1", "known_error": "In our tests on 28 metals, its plasma frequencies missed the measured ones by 13% in the median and were mostly too high, most of all in the magnets Fe and FeSn, at 1.7 and 2.6 times the measured."}, "notes": ["BoltzTraP2 interpolated the bands from 1352 irreducible k-points. The sums over the Fermi surface are at 300 K, without spin–orbit coupling. The plasma frequency is Drude's, unscreened. All electrons are taken to have one mean free path λ, which isn't calculated. Correlations that make electrons heavier are left out."], "structure": {"cell": {"a": 13.508, "b": 2.841, "c": 6.192, "beta": 109.44}, "sites": [["Ni", "4i", 0.0195, 0, 0.3117], ["Ni", "4i", 0.3242, 0, 0.5571], ["Ni", "4i", 0.407, 0, 0.9717], ["Ru", "4i", 0.1934, 0, 0.8096], ["B", "4i", 0.1856, 0, 0.2206], ["B", "4i", 0.4312, 0, 0.396]], "relaxed_in": "r²SCAN", "starting_structure": "a calculated one from the Alexandria database"}, "values": {"plasma_frequency_eV": 2.83, "rms_fermi_velocity_1e5_m_per_s": 2.07, "resistivity_times_mean_free_path_1e-16_ohm_m2": 13.7, "lowest_plasma_frequency_eV": 2.2, "highest_plasma_frequency_eV": 3.36, "resistivity_times_mean_free_path_along_best_axis_1e-16_ohm_m2": 10.2, "resistivity_times_mean_free_path_along_worst_axis_1e-16_ohm_m2": 20.3}, "ground_state": {"method": "r²SCAN", "program": "dft", "energy_above_hull_meV_per_atom": 80, "magnetic_order": "none"}, "notes_on_the_results": {"notes": ["The plasma frequency is 3.36 eV along b, 2.82 at 5° from the normal to the bc plane and 2.20 at 5° from c, with a root mean square of 2.83. On their own k-mesh, these sums have 0.67 states per eV and atom at the Fermi level.", "The resistivity times λ is 10.2 × 10⁻¹⁶ Ω m² along b, 14.0 at 7° from the normal to the bc plane and 20.3 at 7° from c, with a harmonic mean of 13.7."]}, "run_times": {"this_property": ["r²SCAN single point with band energies, 6 runs (12 atoms, 405 k-points): from 13 s (bands at 676 k-points) to 29 s (bands at 320 k-points) on 16 vCPUs, summing to 2.0 min.", "BoltzTraP2, band interpolation and Boltzmann transport, 3 runs (12 atoms, 9 bands): from 5 s (176 irreducible k-points) to 9 s (1,352 irreducible k-points) on 4 vCPUs (AMD EPYC), summing to 20 s.", "Together these used 33 vCPU-minutes."]}}